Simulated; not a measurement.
{"formula": "SrAl2(PO4)2F2", "space_group": "P2_12_12_1", "property": "vacancy", "of": {"defect": "P vacancy", "site": ["P", "4a", 0.0278, 0.5345, 0.4993], "charge": 0}, "method": {"name": "r²SCAN supercell, relaxed in a fixed cell", "program": "dft", "known_error": "In 25 pure metals the vacancy's energy was 0.3 eV from the measured one on average and up to 1.1 eV off, and five vacancies other than O's in compounds with a gap were 0.2 to 1.1 eV too low; no alloy or metallic compound was checked, and of magnetic compounds only two oxides, whose O vacancies were 0.3 and 0.9 eV too high."}, "notes": ["It is in a supercell of 120 atoms that repeats every 9.3 Å.", "In the compound the chemical potential of P is at most its element's, and wherever it is lower, the vacancy costs less by as much.", "Only the neutral defect was calculated, though in a crystal with a gap a charged one may cost less.", "An element's sites are numbered in the order in which the structure lists them.", "The remaining notes are on the crystal's structure and ground state.", "The gap in r²SCAN is typically 20 to 30% too narrow, by our tests."], "structure": {"cell": {"a": 4.668, "b": 12.029, "c": 12.206}, "sites": [["Sr", "4a", 0.2473, 0.0042, 0.2633], ["Al", "4a", 0.0054, 0.1439, 0.5021], ["Al", "4a", 0.2475, 0.2499, 0.1067], ["P", "4a", 0.0278, 0.5345, 0.4993], ["P", "4a", 0.2459, 0.2599, 0.7165], ["O", "4a", 0.0118, 0.8058, 0.7188], ["O", "4a", 0.0324, 0.7936, 0.2933], ["O", "4a", 0.092, 0.1055, 0.0948], ["O", "4a", 0.0983, 0.6045, 0.6026], ["O", "4a", 0.1305, 0.6424, 0.1494], ["O", "4a", 0.1506, 0.1618, 0.644], ["O", "4a", 0.2003, 0.9518, 0.9593], ["O", "4a", 0.214, 0.5262, 0.9528], ["F", "4a", 0.0165, 0.2919, 0.9937], ["F", "4a", 0.2145, 0.2632, 0.4614]], "relaxed_in": "r²SCAN", "starting_structure": "a measured one from the Crystallography Open Database"}, "values": {"formation_energy_with_its_atom_put_in_its_element_eV": 13.53, "the_same_with_no_atom_moved_eV": 17.15, "element_as": "black P (space group Cmce; measured enthalpies usually start from red P or else from white P, which lies higher)", "change_of_net_moment_muB": 1.0}, "ground_state": {"method": "r²SCAN", "program": "dft", "energy_above_hull_meV_per_atom": 0, "magnetic_order": "none"}, "notes_on_the_results": {"notes": ["Of the sites that DFT relaxed, the cheapest is P1.", "Relaxing moves the nearest atoms: 4 O by between 1.12 Å inwards and 0.52 Å outwards. The distances that shorten by 0.4 Å or more, to under 3.6 Å, are 1 O–Sr from 3.68 to 2.68 Å, 1 O–Sr from 3.65 to 2.78 Å, 2 O–O from 2.49 to 1.43 Å, 1 O–Sr from 4.32 to 3.28 Å, 1 Al–O from 4.25 to 2.99 Å, 1 Al–O from 3.72 to 3.00 Å and 4 more, which may include new bonds.", "The crystal's gap in r²SCAN is 6.32 eV, and the vacancy leaves 1.0 electrons in it, about 0.4 eV above the valence band, and 2.0 electrons in it, about 1.4 eV above the valence band, and 1.0 empty states in it, about 2.5 eV above the valence band, and 2.0 empty states in it, about 5.8 eV above the valence band. Further filled levels lie up to about 0.2 eV above the valence band.", "A learned potential (PET-OMat) gave DFT its first guesses. It also pushed the atoms around this vacancy to look for other minima, and the lowest that it reached in that way led DFT to the form that counts. Such a search can miss a still lower one. 20 further starting structures for DFT had a new bond or two between the vacancy's anions, or one anion moved into the empty site. Those gave no clearly lower form. Also relaxed: P2 from a starting structure with bonded anions, 0.01 eV higher (its largest move is O's 1.40 Å, its shortest new contact is O–O at 1.42 Å and its highest filled level lies about 1.4 eV above the valence band); P2 from a pushed guess, 0.06 eV higher (its largest move is O's 1.41 Å, its shortest new contact is O–O at 1.41 Å and its highest filled level lies about 1.3 eV above the valence band); P1 from the undistorted crystal, 0.09 eV higher (its largest move is O's 1.67 Å, its shortest new contact is O–O at 1.38 Å and its highest filled level lies about 1.5 eV above the valence band); P2 from a starting structure with bonded anions, 0.16 eV higher; P2 from a starting structure with bonded anions, 0.51 eV higher; P2 from a starting structure with an anion in the empty site, 0.54 eV higher; P1 from a starting structure with bonded anions, 0.57 eV higher; P2 from a starting structure with an anion in the empty site, 0.61 eV higher; P1 from a starting structure with an anion in the empty site, 0.64 eV higher; P2 from a starting structure with an anion in the empty site, 0.67 eV higher; P1 from a starting structure with an anion in the empty site, 0.76 eV higher; P2 from the undistorted crystal, 0.78 eV higher; and 4 more."]}, "run_times": {"this_property": ["The learned potential PET-OMat, relaxations of a supercell with a vacancy (119 atoms, 2 defect positions): 4.8 min on 16 vCPUs (AMD EPYC).", "r²SCAN relaxation in a fixed cell, 49 runs (4 k-points): from 23 s (119 atoms, 9 steps) to 6.3 min (119 atoms, spin-polarised, 21 steps) on 16 vCPUs, summing to 84 min.", "r²SCAN single point, 55 runs: from 18 s (119 atoms, 4 k-points, spin-polarised) to 9.5 min (119 atoms, 3×3×3 k-mesh, spin-polarised) on 16 vCPUs, summing to 68 min.", "r²SCAN single point (60 atoms, 8 k-points): 57 s on 4 vCPUs (Intel Xeon).", "Together these used 42 vCPU-hours.", "Its runs, timed or not, include those on the perfect crystal, but not any shared ones behind its element's energy."]}}